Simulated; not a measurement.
{"property": "adsorption energy", "adsorbate": "AlCl3", "adsorbate_name": "aluminium trichloride", "adsorbate_formula": "AlCl3", "surface": "bare NiSi(010), in the setting Pnma, whose b is the shortest axis", "series": ["Adsorption of the methylaluminium chlorides on bare NiSi(010), in the setting Pnma, whose b is the shortest axis, changing the number of Cl", "Adsorption of compounds of Al on bare NiSi(010), in the setting Pnma, whose b is the shortest axis, changing the ligands", "Adsorption of the compounds MCl3 on bare NiSi(010), in the setting Pnma, whose b is the shortest axis, changing the central atom M", "Adsorption of AlCl3 on bare silicides and aluminides, changing the compound"], "definition": "The energy of the slab with one adsorbate, less those of the relaxed clean slab and the free adsorbate, so that a negative one means binding. It has no zero-point, thermal or spin–orbit term.", "method": "Plane-wave PAW DFT, with a dipole correction and Gaussian smearing of 0.2 eV, extrapolated to none. r²SCAN+rVV10 relaxed the slabs at a cutoff of 570 eV with a shifted 2×2 mesh, and their energies are single points with a shifted 3×3 mesh. rev-vdW-DF2 and vdW-DF2 each relaxed the lowest structure and its references again, with no search of its own (so a looser form may be lower in it) and with the slab scaled to its own lattice, at 510 eV (570 for vdW-DF2). The free adsorbate is in a box, at Γ with 0.01 eV of smearing. The DFT code's cutoffs are the middle of a smooth edge, and its single points have its search for lower electronic states. The slab's runs have no spin.", "slab": "The slab was cut from the bulk crystal, with 5 atomic layers. The lowest 2 are held at the bulk's places. Its cell has 40 Ni and 40 Si, and one adsorbate on one side, which is 0.89 per nm².", "search": "The learned potential PET-MAD with D3 and another learned potential proposed poses from 208 starts and 48 further moves. DFT took a few steps in 10 trials, and went on to relax 4. The search was for the whole molecule, and didn't look for its reactions, whose products may lie much lower. Starts were put in contact, so a barrier may lie between the gas and a structure here.", "known_errors": "This sort of face wasn't checked against measurements. On others r²SCAN+rVV10 mostly bound small adsorbates too strongly, with mean errors of 23% for atoms, radicals and CO on bare metals, 31% for other molecules there and 41% on bare conducting compounds. Against the RPA on its own structures, on Cu, Ru, Mo and TiN, r²SCAN+rVV10 bound molecules more strongly by 0.42 eV on average (44%, in 38 cases), and atoms and radicals by 0.45 eV (12%, in 17). rev-vdW-DF2 did so by 21% and 13%. In 70 random cases, two searches that were at least as thorough as this one differed by over 0.05 eV in five (by up to 1.2 eV, or about 50%), and in a sixth only one of them found a minimum with the molecule whole. So a lower structure is missed in a few per cent or more. In 25 cases, 1.3 to 2 times the area moved the energy by 0.02 eV on average (1%), and 0.19 at most. On ten metallic faces two more held layers moved CO's and O's energies by 0.06 eV on average (2%), and by 0.13 at most.", "notes": ["This five-layer slab takes a (1×2) distortion of up to 0.5 Å, which is calculated and not a measured one, and an adsorbate can change it.", "The energies count from a single molecule, but its vapour can be largely dimers or larger clusters, from which it would bind less strongly.", "The energies here count from a higher, metastable form."], "doubts": ["Some of these results are doubtful; see the notes after them."], "adsorption_energy_eV": {"r²SCAN+rVV10": -2.25, "rev-vdW-DF2": -1.96, "vdW-DF2": -1.19}, "agreement": "The 3 functionals agree on the sign. They span 1.06 eV, or 47% of r²SCAN+rVV10's value.", "the_same_from_half_of_Al2Cl6_eV": {"r²SCAN+rVV10": -1.53, "rev-vdW-DF2": -1.33, "vdW-DF2": -0.7}, "log10_of_the_desorption_rate_per_s": {"about": "Only an estimate, which takes the binding energy for the barrier. Its prefactor of 1e16 per second is assumed, and could be off by two or three powers of ten. Each 0.1 eV of error in the energy is about another, and r²SCAN+rVV10 mostly binds too strongly, so the true rate is probably higher, and may lie outside the range. A reaction may come first.", "150 °C": {"r²SCAN+rVV10": -11, "range_over_the_functionals": [-11, 2]}, "300 °C": {"r²SCAN+rVV10": -4, "range_over_the_functionals": [-4, 6]}}, "in_r²SCAN+rVV10": {"geometry": {"about": "A bond here is a distance within 0.4 Å of the sum of two covalent radii, or 0.3 Å with H.", "binding": "1 of its Cl is bonded to 1 Ni of the surface; its Al is bonded to 1 Si of the surface; 1 of its Cl is bonded to 1 Si of the surface.", "bonds_to_the_surface": {"adsorbate Cl (which had bonds to 1 Al) to surface Ni": {"ang": [2.38], "bond_index_ICOBI": [0.19]}, "adsorbate Al (which had bonds to 3 Cl) to surface Si": {"ang": [2.46], "bond_index_ICOBI": [0.81]}, "adsorbate Cl (which had bonds to 1 Al) to surface Si": {"ang": [2.29], "bond_index_ICOBI": [0.54]}}, "height_of_its_lowest_Cl_over_the_outermost_Ni_and_Si_ang": 2.08, "its_most_changed_bonds_free_and_adsorbed_ang": {"Al–Cl": [[2.066, 2.309], [2.066, 2.211], [2.066, 2.097]]}, "angles_free_and_adsorbed_deg": {"at its bonded Al": [[120.0, 120.0, 120.0], [94.5, 106.6, 110.8]]}, "largest_move_in_the_slab_but_for_H_ang": {"Si": 0.22}, "shortest_distance_to_its_periodic_images_ang": 7.49}, "parts_of_the_energy_eV": {"straining_the_slab": 0.2, "straining_the_adsorbate": 1.76, "joining_the_two_in_those_shapes": -4.21}, "rVV10's_term_within_the_whole_eV": -0.42, "bader_charges_e": {"net_on_the_adsorbate's_atoms": -0.11, "at_its_closest_bonds_before_and_after": {"surface Ni": [-0.53, -0.28], "adsorbate Al (which had bonds to 3 Cl)": [2.44, 2.3], "adsorbate Cl (which had bonds to 1 Al)": [-0.81, -0.76], "surface Si": [0.27, -0.38]}}, "dipole_of_the_free_adsorbate_debye": 0.0, "work_function_clean_and_covered_eV": [4.81, 5.29], "d_band_centre_of_the_clean_site_from_the_fermi_level_eV": {"Ni": -1.97}, "vibrations": {"about": "Harmonic and unscaled. The slab is fixed but for atoms bonded to the adsorbate (unless 6.5 or more times as heavy as their partner), so some modes are partly the slab's. The zero-point change is with all of it fixed. The adsorbed list has only modes with over 12% of their kinetic energy on the adsorbate, so it may lack the Si–Cl stretching against the surface, in which mostly the slab's lighter atom moves. Modes against the surface are rough, and those under 100 cm⁻¹ aren't listed.", "free_per_cm": [626, 624, 385, 200, 146, 145], "adsorbed_per_cm": [545, 441, 383, 343, 291, 263, 240, 205, 194, 175, 170, 148, 125, 121], "change_of_zero_point_energy_on_adsorption_eV": 0.02}, "other_relaxed_structures": [{"binding": "1 of its Cl is bonded to 1 Ni of the surface; 1 of its Cl is bonded to 1 Si of the surface; its Al is bonded to 1 Si of the surface.", "closest_bonds": ["adsorbate Cl (which had bonds to 1 Al) to surface Ni, 2.39 Å", "adsorbate Cl (which had bonds to 1 Al) to surface Si, 2.26 Å"], "energy_from_the_same_zero_eV": -2.18}, {"binding": "Its Al is bonded to 2 Ni of the surface; 1 of its Cl is bonded to 1 Ni of the surface; 1 of its Cl is bonded to 1 Si of the surface.", "closest_bonds": ["adsorbate Al (which had bonds to 3 Cl) to surface Ni, 2.35 Å", "adsorbate Cl (which had bonds to 1 Al) to surface Ni, 2.37 Å"], "energy_from_the_same_zero_eV": -2.09}, {"binding": "Its Al is bonded to 1 Ni of the surface; 1 of its Cl is bonded to 1 Si of the surface; 1 of its Cl is bonded to 1 Ni of the surface.", "closest_bonds": ["adsorbate Al (which had bonds to 3 Cl) to surface Ni, 2.32 Å", "adsorbate Cl (which had bonds to 1 Al) to surface Si, 2.27 Å"], "energy_from_the_same_zero_eV": -2.08}], "structure": {"about": "In Å, from the slab's nearest atom, with z along the outward normal.", "cell_ang": [[10.179, 0.0, 0.0], [0.0, 11.095, 0.0], [0.0, 0.0, 28.0]], "adsorbate": ["Al -1.85 1.43 2.25", "Cl 0.40 0.95 2.05", "Cl -2.11 2.32 4.13", "Cl -2.48 -0.69 2.29"], "nearest_atoms_of_the_slab": ["Si 0.00 0.00 0.00", "Ni -1.73 -1.46 0.17", "Si -2.52 2.64 0.21", "Ni -4.23 -2.20 -0.12", "Si 2.54 2.79 -0.11", "Si -5.09 0.00 -0.04", "Ni 0.95 1.68 -1.44", "Ni -1.57 1.07 -1.40", "Si -3.13 -0.59 -1.42", "Si -2.44 -3.72 -0.04", "Ni 0.88 -2.17 -0.13", "Ni 0.81 4.17 -0.06"]}}, "as_the_other_functionals_relaxed_it": {"rev-vdW-DF2": {"lattice_longer_by_percent": 0.9, "binding": "1 of its Cl is bonded to 1 Ni of the surface; its Al is bonded to 1 Si of the surface; 1 of its Cl is bonded to 1 Si of the surface. Within the slab 4 Ni–Si bonds formed.", "bond_from_its_Cl_to_Ni_ang": 2.4, "clean_slab's_largest_move_from_r²SCAN+rVV10's_scaled_one_ang": 0.5}, "vdW-DF2": {"lattice_longer_by_percent": 4.0, "binding": "Its Al is bonded to 1 Si of the surface; 1 of its Cl is bonded to 1 Ni of the surface; 1 of its Cl is bonded to 1 Si of the surface.", "bond_from_its_Al_to_Si_ang": 2.48, "clean_slab's_largest_move_from_r²SCAN+rVV10's_scaled_one_ang": 0.5}}, "orbital_levels_from_the_vacuum_eV": {"about": "An empty level within 1.2 eV of the vacuum is left out.", "r²SCAN+rVV10": {"free_adsorbate": {"highest_filled": -8.32, "lowest_empty": -1.8}}}, "notes_on_the_results": {"doubts": ["In rev-vdW-DF2 an atom of the slab far from the adsorbate moved by 0.5 Å, so that value may depend on the size of the cell, and compare two forms of the slab."]}, "runs_below": "They are those on the slab with its adsorbate, and any that ran out of memory. The references' had like inputs, and are left out with their warnings. The first steps were stopped after six on purpose, which the DFT code can call a failure.", "run_times": ["relaxations with a learned potential, and not DFT (84 atoms): 23 s on one shared H100.", "search for poses with the learned potential PET-MAD-S 1.6.0 and D3 (84 atoms): 746 s on 16 vCPUs (AMD EPYC).", "r²SCAN+rVV10 first steps from several poses in the DFT code, 3 runs (84 atoms): 366 to 687 s each on 8 vCPUs (AMD EPYC).", "r²SCAN+rVV10 relaxation, 3 runs (84 atoms): 77 to 93 s each on 8 vCPUs (AMD EPYC).", "r²SCAN+rVV10 forces at displaced structures, for vibrations, in the DFT code (84 atoms): 2,563 s on 8 vCPUs (AMD EPYC).", "run in the DFT code that needed more memory: 671 s on 8 vCPUs (AMD EPYC).", "r²SCAN+rVV10 single point (84 atoms): 422 s on 16 vCPUs (AMD EPYC).", "r²SCAN+rVV10 single point, 3 runs (84 atoms): 389 to 505 s each on 8 vCPUs (AMD EPYC, Intel Xeon).", "rev-vdW-DF2 relaxation (84 atoms): 409 s on 8 vCPUs (Intel Xeon).", "rev-vdW-DF2 single point (84 atoms): 118 s on 8 vCPUs (AMD EPYC).", "vdW-DF2 relaxation (84 atoms): 434 s on 8 vCPUs (AMD EPYC).", "vdW-DF2 single point (84 atoms): 112 s on 8 vCPUs (AMD EPYC)."]}